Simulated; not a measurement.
{"formula": "Fe2MnGa", "space_group": "Fm-3m", "property": "relaxed structure and ground state", "method": {"name": "AM05", "program": "VASP 6.6.1", "in_general": "The crystal is relaxed with density functional theory in VASP, a plane-wave PAW code, using AM05, a GGA functional, with spin. DFT starts from a learned potential's guess (PET-MAD or PET-OMat) where that lies near the starting structure, and from the starting structure too where the guess goes far. A few collinear magnetic orders are tried wherever a moment survives, and the relaxation keeps the starting symmetry unless such an order lowers it. All this is at 0 K, for perfectly ordered crystals, without zero-point energy, spin–orbit coupling, a Hubbard U or long-range dispersion forces. VASP gives the energies, forces and stresses, and our own optimiser moves the atoms and the cell, with the stress corrected for the finite cutoff."}, "structure": {"cell": {"a": 5.603}, "sites": [["Fe", "8c", 0.25, 0.25, 0.25], ["Mn", "4a", 0, 0, 0], ["Ga", "4b", 0.5, 0.5, 0.5]], "relaxed_in": "AM05", "starting_structure": "a calculated one from the Materials Project", "before_relaxation": {"space_group": "Fm-3m", "cell": {"a": 5.693}, "sites": [["Fe", "8c", 0.25, 0.25, 0.25], ["Mn", "4a", 0, 0, 0], ["Ga", "4b", 0.5, 0.5, 0.5]]}}, "values": {"volume_Å3_per_atom": 10.99, "density_g_per_cm3": 8.93, "formation_energy_eV_per_atom": -0.112, "band_gap_eV": 0.0, "magnetic_order": "antiferromagnetic", "net_spin_moment_μB_per_formula_unit": 0.0, "largest_atomic_spin_moment_μB": 2.21}, "notes_on_the_results": {"notes": ["Relaxed Fe₂MnGa: space group Fm-3m, 4 atoms in the primitive cell, 10.99 Å³ per atom, 8.93 g/cm³", "Neighbours: Fe has 4 Mn at 2.43 Å, 4 Ga at 2.43 Å and 6 Fe at 2.80 Å. Mn has 8 Fe at 2.43 Å and 6 Ga at 2.80 Å. Ga has 8 Fe at 2.43 Å and 6 Mn at 2.80 Å. The shortest Mn–Mn distance is 3.96 Å and Ga–Ga 3.96 Å.", "Formation energy: −0.112 eV per atom, from hcp Fe (space group P6_3/mmc, antiferromagnetic in AM05, unlike the real metal; AM05 puts this form 46 meV per atom lower than bcc Fe), fcc Mn (space group Fm-3m, not its usual form) and α-Ga (space group Cmce).", "Magnetism: antiferromagnetic, with no net moment. Spins are opposed in half of the Mn–Mn pairs at 3.96 Å and in all at 5.60 Å. The spins form alternating (111) layers, 3.2 Å apart. The moments within atomic spheres, whose radii are about 0.4 of each atom's shortest bond and so grow with it, are Mn ±2.21 μB.", "This is the lowest state found from 13 collinear starts. On the structure relaxed from parallel spins, rougher runs with fewer k-points give the states these energies in meV per Mn, by the share of Mn–Mn pairs that are opposed: this order (half at 3.97 Å), −28; 2/3 at 3.97 Å, −26; parallel, 0; no moments, +560. With each relaxed and with the full k-points, this state lies 28 meV per Mn below parallel spins.", "Band gap (AM05): none, as the valence and conduction bands overlap, by at least 0.22 eV. The density of states at the Fermi level, averaged over about 0.1 eV, is 0.29 per eV per atom."]}, "run_times": {"this_calculation": ["The learned potential PET-OMat, first guess at the structure, which DFT may not use (4 atoms): 9 s on 4 vCPUs (AMD EPYC).", "VASP, AM05 single point, 17 runs: from 17 s (4 atoms, 8×8×8 k-mesh, spin-polarised, light settings) to 12 min (8 atoms, 256 k-points, spin-polarised, light settings) on 16 vCPUs, summing to 47 min.", "The learned potential PET-OMat, finite-difference Hessian to precondition DFT's relaxation, 4 runs: from 8 s (4 atoms) to 10 s (8 atoms) on 4 vCPUs (Intel Xeon), summing to 35 s.", "VASP, AM05 relaxation, 4 runs (spin-polarised): from 70 s (4 atoms, 432 k-points, 3 steps) to 13 min (8 atoms, 1,372 k-points, 3 steps) on 16 vCPUs, summing to 23 min.", "VASP, AM05 single point with band energies (8 atoms, 1,372 k-points, bands at 676 k-points, spin-polarised): 25 min on 16 vCPUs (AMD EPYC).", "Together these used 25 vCPU-hours."]}}